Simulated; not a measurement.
{"formula": "La3Zn2Al7", "space_group": "R-3m", "property": "orbital make-up of the electronic states", "method": {"name": "r²SCAN, with Löwdin's projections of the states", "program": "our DFT code", "known_error": "In our tests on 61 crystals, our DFT code and VASP agreed within 0.05 eV on a centre and 1 point on a share nine times in ten, but another choice of orbitals often changes a share by 10 to 60% of itself, and typically moves a centre by 0.1 eV, or by 0.3 for an early metal's d and 0.7 for a metal's p."}, "notes": ["Our DFT code projects the states on free atoms' orbitals, made orthogonal by Löwdin's method, and our own script averages over energy, so counts and shares are approximate.", "A shell's centre is the mean energy of the middle 80% of its filled states, over all its element's atoms, and its marks are the means around their 10% and 90% points. Its count includes its share of the bonds, so a formally empty shell has one too.", "In our tests against measurement (in arXiv:1505.05245 and arXiv:2007.11150), r²SCAN put the d states of Zn and Cd 1.6 to 3.2 eV too high.", "Energies are from the Fermi level, and states are counted down to −12 eV, or −17 for La 5d, Zn 3d and Al 3p. A shell may have gaps between its marks, so its centre is a mean and needn't be a level. Weight in a distant band can pull a mark far out, and the centre too.", "Densities of states are of both spins, and are converged to about 5%, except beside narrow peaks and in dips. Those at the Fermi level are averaged over about 0.1 eV, so beside a steep edge they take in its tail.", "The rest of the states lies in shells that aren't named, such as most elements' outer s, or in no orbital, as between the atoms. Most metals' empty p shells aren't projected on, so their neighbours' counts and shares take in part of that weight.", "The d shell of La is wide enough to take in part of the neighbours' states, so its weight in the filled states and at the Fermi level can be too high.", "The f shell of La is empty in the free atom, so its count is mixed in from other states, and its weight in the filled states and at the Fermi level depends much on the projection."], "structure": {"cell": {"a": 5.69, "c": 26.498}, "sites": [["La", "3a", 0, 0, 0], ["La", "6c", 0, 0, 0.1413], ["Zn", "6c", 0, 0, 0.3352], ["Al", "3b", 0, 0, 0.5], ["Al", "18h", 0.1638, 0.8362, 0.2538]], "relaxed_in": "r²SCAN", "starting_structure": "a calculated one from the Alexandria database"}, "values": {"filled_shells": {"La 5d": {"electrons_per_atom": 2.5, "centre_eV": -2.2, "lower_mark_eV": -6.0, "upper_mark_eV": -0.4}, "La 4f": {"electrons_per_atom": 0.2, "centre_eV": -1.53, "lower_mark_eV": -4.3, "upper_mark_eV": -0.2}, "Zn 3d": {"electrons_per_atom": 9.9, "centre_eV": -8.03, "lower_mark_eV": -8.2, "upper_mark_eV": -7.7}, "Al 3p": {"electrons_per_atom": 2.3, "centre_eV": -3.21, "lower_mark_eV": -7.4, "upper_mark_eV": -0.9}}, "states_at_the_fermi_level_per_eV_per_atom": 0.27, "mean_states_per_eV_per_atom_in_ranges_from_the_fermi_level": {"−1.5 to 0 eV": 0.41, "−0.3 to 0 eV": 0.3, "0 to 0.3 eV": 0.35, "0 to 1.5 eV": 0.61}, "shares_at_the_fermi_level_percent": {"La 5d": 44, "Al 3p": 28, "La 4f": 7, "the rest": 20}, "states_at_the_fermi_level_per_eV_per_atom_of_its_element": {"La 5d": 0.47, "La 4f": 0.072, "Zn 3d": 0.007, "Al 3p": 0.13}}, "ground_state": {"method": "r²SCAN", "program": "our DFT code", "energy_above_hull_meV_per_atom": 29, "magnetic_order": "none"}, "notes_on_the_results": {"notes": ["Within 1.5 eV of the Fermi level the density of states, per eV and atom and averaged over about 0.1 eV, is highest (0.88) at the upper end of that range. Within 1.5 eV of the Fermi level it is lowest (0.25) at +0.05 eV."]}, "run_times": {"this_property": ["Our DFT code, r²SCAN single point with density of states (12 atoms, 8×8×8 k-mesh, 14×14×14 k-mesh for the density of states): 32 s on 16 vCPUs (AMD EPYC)."]}}